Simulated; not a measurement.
{"material": "amorphous Zr₆₀Ta₂₃Ge₁₇ oxide", "nominal_atomic_percent": {"Ge": 5.46, "O": 67.9, "Ta": 7.38, "Zr": 19.26}, "how_its_cells_were_made": "The learned potential PET-MAD-S 1.6 cooled 6 melts of about 99 atoms (starting temperature 3300 to 4200 K) at 73 to 260 K/ps, with its pressure corrected to DFT's, to 45% of their starting temperature, and then to 300 K in a few ps. VASP, in r²SCAN+rVV10 without spin, then relaxed each glass's atoms and volume at 0 K. Springs kept the hot anions from pairing. So fast a quench leaves more disorder than a real glass has, and the composition may really crystallise or unmix.", "cell": "Number 1 of 6. One cell's values scatter about the glass's.", "atoms_in_the_cell": {"Ge": 5, "O": 68, "Ta": 8, "Zr": 19}, "structure": {"method": "A learned potential's quench, last relaxed in r²SCAN+rVV10 by our DFT code.", "cubic_cell_side_angstrom": 10.946, "positions_angstrom": {"Ge": [[1.83, 4.7, 0.16], [7.93, 3.43, 1.86], [3.9, 6.97, 5.11], [6.92, 9.99, 4.12], [7.06, 3.22, 5.88]], "O": [[3.95, 9.12, 0.05], [10.72, 10.58, 1.55], [8.51, 2.25, 5.72], [7.53, 2.41, 0.46], [9.45, 6.93, 7.74], [8.92, 2.5, 2.86], [0.39, 8.13, 5.58], [1.7, 9.98, 7.72], [6.47, 7.15, 6.54], [6.08, 8.43, 8.97], [1.07, 6.42, 7.95], [1.63, 5.13, 1.87], [0.32, 7.39, 2.91], [8.91, 8.13, 1.9], [1.54, 1.66, 9.09], [6.07, 5.41, 0.45], [2.7, 0.48, 1.56], [2.49, 3.07, 0.01], [4.1, 6.83, 1.57], [8.73, 4.85, 1.19], [7.51, 4.66, 5.09], [5.26, 6.29, 4.19], [7.19, 1.06, 9.29], [10.21, 1.18, 10.49], [7.18, 6.36, 2.66], [3.72, 1.91, 7.18], [4.97, 5.93, 8.88], [5.0, 3.16, 9.66], [7.77, 9.41, 7.36], [0.23, 2.08, 4.41], [5.86, 10.69, 0.74], [10.26, 9.38, 9.0], [2.57, 6.57, 4.07], [3.04, 2.52, 4.07], [0.24, 0.75, 6.58], [0.6, 2.33, 1.99], [4.9, 2.11, 1.45], [0.3, 4.68, 10.3], [9.39, 6.58, 4.83], [0.55, 4.49, 5.1], [7.93, 8.63, 4.6], [3.92, 0.8, 9.82], [4.4, 8.51, 5.71], [10.56, 10.29, 4.3], [2.65, 4.19, 8.35], [8.51, 3.89, 9.45], [10.21, 4.45, 7.33], [6.22, 10.51, 5.63], [8.5, 9.61, 10.62], [6.43, 3.78, 2.72], [5.92, 9.22, 2.91], [1.34, 7.88, 0.58], [2.84, 8.86, 2.76], [8.08, 10.81, 3.02], [9.66, 1.81, 8.09], [6.6, 7.89, 0.56], [6.6, 3.69, 7.48], [2.76, 10.77, 5.05], [4.03, 4.33, 2.72], [7.77, 6.28, 9.7], [2.9, 5.88, 10.35], [1.34, 10.35, 10.27], [5.68, 2.43, 5.08], [4.82, 0.6, 3.57], [3.43, 7.91, 8.8], [3.51, 5.99, 6.51], [9.71, 7.18, 10.64], [4.55, 10.3, 7.56]], "Ta": [[4.79, 2.55, 3.23], [3.26, 2.51, 8.87], [5.94, 8.91, 7.13], [8.09, 6.63, 0.82], [2.87, 6.1, 8.27], [2.04, 7.24, 2.24], [8.71, 2.02, 9.69], [5.36, 5.59, 2.28]], "Zr": [[4.78, 7.34, 10.48], [7.46, 9.65, 1.31], [10.73, 9.07, 0.13], [1.37, 1.29, 0.42], [0.15, 0.24, 8.57], [5.69, 1.45, 10.67], [4.12, 10.16, 2.01], [8.4, 8.34, 8.89], [4.37, 0.6, 5.77], [1.12, 10.06, 5.75], [10.35, 2.68, 6.22], [10.83, 6.17, 6.2], [7.3, 6.57, 4.83], [3.16, 9.89, 9.17], [6.38, 4.65, 9.2], [9.93, 8.37, 3.93], [1.42, 3.54, 3.51], [9.85, 5.46, 9.14], [10.17, 0.95, 3.01]]}}, "density": {"method": "The volume that VASP's r²SCAN+rVV10 gave after the learned potential's quench.", "known_error": "It was 4% from the measured density (root mean square) in 45 oxide glasses and dense films.", "g_per_cm3": 5.86}, "thermal_conductivity": {"method": "Calculated by the harmonic theory of Allen and Feldman, in r²SCAN+rVV10 without spin, by our plane-wave PAW DFT code. That relaxed the cell's atoms again at its volume, to 0.003 eV/Å, and found its force constants by perturbation theory, at 500 eV and Γ. They were interpolated to 4×4×4 wavevectors, with the long-ranged forces of the Born charges. A mode's diffusivity sums its couplings to the others by the heat flux, and we gave that sum's delta function a Gaussian's standard deviation of 1.1 meV, which is four spacings of the lower half of the modes. The modes have Bose–Einstein statistics, and the structure is frozen at every temperature. Anharmonicity, the long free paths of sound waves, any electrons' heat and a film's interfaces are left out.", "known_error": "It usually reads low, and it failed its check on films. For about 55 bulk oxide glasses at room temperature, it gave a median 0.8 of the measured value, and 0.65 to 1.1 for eight in ten. About a quarter of those were measured as diffusivities, which we multiplied by our own heat capacities. For 19 oxide and nitride films the median was 0.8 too, but that range was 0.5 to 1.6, and it predicted the changes between one laboratory's films no better than assuming none. In–Zn and In–Ga–Zn oxides read 0.45 to 0.75, and no oxide of Hf or Zr could be checked. Other temperatures are nearly unchecked, and the cold values can be much lower still, as Si₃N₄'s was at 100 K.", "cautions": ["Some of these results are doubtful; see the notes after them."], "at_300_k_w_per_m_k": 0.859, "along_x_y_and_z_at_300_k_w_per_m_k": [0.845, 0.878, 0.853], "by_temperature_w_per_m_k": {"100 K": 0.426, "150 K": 0.593, "200 K": 0.712, "250 K": 0.797, "300 K": 0.859, "400 K": 0.937, "500 K": 0.981, "600 K": 1.01}, "notes_on_the_results": {"cautions": ["In this cell, some interpolated modes away from Γ are imaginary, and are left out."]}}, "dielectric_response": {"method": "Perturbation theory in r²SCAN+rVV10 by our DFT code, on a shifted 2×2×2 mesh, with the ions' part from the harmonic modes at Γ. One soft mode can dominate that part in a cell.", "known_error": "These weren't themselves checked against measurements. In 356 oxide cells both constants were a median 2% above those of a method in VASP, whose static constant erred by about 25% against measured oxides. That one was 1.6 to 1.8 times too high for five of nine films with much La or Zr, and only 0.4 to 0.6 of the four highest measured constants, those of Nb₂O₅, SrTa₂O₆, LaLuO₃ and a bismuth borate.", "electronic_dielectric_constant": 4.29, "static_dielectric_constant": 20.0, "mean_born_charges_e": {"Ge": 3.86, "O": -2.45, "Ta": 5.97, "Zr": 5.25}}, "notes_on_the_results": {"remarks": ["1 of the 6 melts showed Bragg peaks at first, and ended amorphous only when cooled again, faster."]}, "run_times": ["r²SCAN+rVV10 relaxation, perturbation theory with a field and Allen–Feldman sums in our DFT code (100 atoms): 555 s on 16 vCPUs (AMD EPYC)."]}